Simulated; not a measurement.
{"formula": "Ca2B2O5", "space_group": "P2_1/c", "property": "elastic stiffness", "method": {"name": "r²SCAN, from the stresses under strains of about 1% with the atoms relaxed, at 0 K", "program": "dft", "known_error": "In our tests of r²SCAN on semiconductors and insulators without moments, the bulk modulus was typically 6% from the measured one (167 crystals), and the shear modulus 4%, mostly too high (57)."}, "notes": ["The constants are the independent ones, in Voigt's notation, with x along a and y in the plane of a and b.", "The first three moduli are a polycrystal's, as Hill's means of Reuss's and Voigt's bounds, and they give the sound speeds and the Debye temperature. The hydrostatic bulk modulus is a single crystal's, in the limit of zero pressure. The minimum conductivity is Cahill's estimate of what vibrations alone would carry in the same solid fully disordered, at high temperature, and isn't the crystal's.", "An elastically stable crystal can still have unstable vibrations.", "The remaining notes are on the crystal's structure and ground state.", "The gap in r²SCAN is typically 20 to 30% too narrow, by our tests."], "structure": {"cell": {"a": 3.543, "b": 6.344, "c": 19.254, "beta": 92.43}, "sites": [["Ca", "4e", 0.2136, 0.0535, 0.2893], ["Ca", "4e", 0.2517, 0.1905, 0.562], ["B", "4e", 0.3231, 0.7496, 0.0824], ["B", "4e", 0.3368, 0.5362, 0.3436], ["O", "4e", 0.2123, 0.7369, 0.3521], ["O", "4e", 0.259, 0.6919, 0.0152], ["O", "4e", 0.2659, 0.6117, 0.1349], ["O", "4e", 0.2982, 0.0733, 0.7831], ["O", "4e", 0.4684, 0.5464, 0.5962]], "relaxed_in": "r²SCAN", "starting_structure": "a measured one from the Crystallography Open Database"}, "values": {"bulk_modulus_GPa": 91.5, "shear_modulus_GPa": 40.3, "young_modulus_GPa": 105, "poisson_ratio": 0.31, "elastically_stable": true, "elastic_constants_GPa": {"C11": 119, "C12": 54.0, "C13": 64.2, "C22": 196, "C23": 63.6, "C33": 162, "C44": 46.4, "C55": 32.2, "C66": 35.2, "C15": -2.7, "C25": -0.3, "C35": 10.5, "C46": 10.6}, "density_g_per_cm3": 2.79, "hydrostatic_bulk_modulus_GPa": 89.6, "bulk_modulus_bounds_GPa": [89.6, 93.4], "shear_modulus_bounds_GPa": [38.2, 42.4], "universal_anisotropy_index": 0.6, "bulk_over_shear_modulus": 2.27, "young_moduli_along_x_y_z_GPa": [87.9, 162, 116], "linear_compressibilities_along_x_y_z_per_TPa": [5.59, 2.6, 2.97], "longitudinal_sound_speed_km_per_s": 7.21, "transverse_sound_speed_km_per_s": 3.8, "mean_sound_speed_km_per_s": 4.25, "debye_temperature_K": 552, "minimum_lattice_thermal_conductivity_W_per_m_K": 1.6}, "measured": ["Measured: density 2.85 g/cm³."], "ground_state": {"method": "r²SCAN", "program": "dft", "energy_above_hull_meV_per_atom": 0, "magnetic_order": "none"}, "run_times": {"this_property": ["r²SCAN relaxation in a fixed cell for the elastic constants, 9 runs (36 atoms, 48 k-points): from 19 s (5 steps) to 82 s (6 steps) on 16 vCPUs, summing to 5.5 min."]}}